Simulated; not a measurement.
{"formula": "Li2SnSe3", "space_group": "Cc", "property": "point defect", "of": {"defect": "Al on Sn's site"}, "method": {"name": "r²SCAN+rVV10 supercell at one k-point, searched from several starting structures in PBEsol, corrected for its size, and set against HSE06's band edges", "program": "VASP 6.6.1, with our DFT code for the band edges and the permittivity, and pydefect 0.10.1 for the correction", "known_error": "Twenty-four acceptors' levels were 0.26 eV from measured ones on average, and mostly too deep, and localised holes were up to 0.8 eV too deep; formation energies were 0.5 eV off for Schottky and Frenkel pairs, nearly all in halides, and a like calculation of neutral oxygen vacancies was 0.8 eV off."}, "notes": ["Charges from +1 to −1 were calculated, in a supercell of 48 atoms whose images lie 10.6 Å apart. There, at one mean-value k-point, away from Γ, VASP relaxed eleven defect structures with PBEsol, and then, with r²SCAN+rVV10, the best at each charge that the defect held. A relaxation stops, often at its first step in the second functional, once it is predicted to gain under 4 meV more in the first or 8 meV in the second, and that gain is counted. One that runs out of steps may have up to 50 meV left. The size correction (after Kumagai and Oba) uses a static permittivity of 7.1 to 9.6 by axis.", "This Al has no valence electron left to give once the defect's charge is −1, so at +1 the further holes are on the host's atoms. Only the nearest neighbours are listed, so longer bonds may be left out.", "The remaining notes are on the crystal's structure and ground state.", "The gap in r²SCAN+rVV10 is typically 20 to 30% too narrow, by our tests."], "caution": "Some of these results are doubtful; see the notes after them.", "values": {"host_band_gap_eV": 2.21, "stable_charges": [1, 0, -1], "transition_levels": [{"charges": "+1/0", "above_valence_band_eV": null, "below_conduction_band_eV": null}, {"charges": "0/-1", "above_valence_band_eV": 0.81, "below_conduction_band_eV": 1.39, "kind": "hole localised at the defect"}], "formation_energy_with_fermi_level_at_valence_band_top_eV": {"+1": 0.75, "0": 0.87, "-1": 1.68}, "formation_energy_with_fermi_level_in_mid_gap_eV": 0.58, "growth_for_these_energies": {"favours_the_defect": "most", "chemical_potentials_from_elements_at_0_K_eV": {"Al": -2.85, "Sn": -1.41}, "in_equilibrium_with": ["elemental Se", "solid Li₄SnSe₄ from the Materials Project", "solid LiAlSe₂ from the Materials Project"]}, "unpaired_electrons": {"+1": 0, "0": 1, "-1": 0}, "capture_of_a_carrier": {"charge_before": 0, "captures": "electron", "zero_phonon_line_eV": 1.39, "relaxation_energy_eV": 0.47, "mean_phonon_energy_meV": 37, "huang_rhys_factor": 12.8, "classical_barrier_to_nonradiative_capture_eV": 0.45, "emission_peak_if_radiative_eV": 0.92, "emission_width_at_300_K_eV": 0.4}}, "structure": {"cell": {"a": 12.522, "b": 7.21, "c": 7.826, "beta": 120.98}, "sites": [["Li", "4a", 0, 0.0658, 0], ["Li", "4a", 0.1739, 0.4123, 0.5264], ["Sn", "4a", 0.3172, 0.0852, -0.0068], ["Se", "4a", 0.1235, 0.0972, 0.3746], ["Se", "4a", 0.2921, 0.4174, 0.897], ["Se", "4a", 0.4575, 0.0797, 0.3828]], "relaxed_in": "r²SCAN+rVV10", "starting_structure": "a measured one from the Crystallography Open Database"}, "ground_state": {"method": "r²SCAN+rVV10", "program": "our DFT code", "energy_above_hull_meV_per_atom": 0, "magnetic_order": "none"}, "notes_on_the_results": {"notes": ["Aligned by the mean electrostatic potential, HSE06's valence-band top lies 0.32 eV below r²SCAN+rVV10's, and its conduction-band bottom 0.21 eV above r²SCAN+rVV10's, whose gap is 1.68 eV with the supercell's settings. These values leave out spin–orbit coupling, which narrows the ground state's gap by 0.07 eV. Unless it is said below, a deep level stays put while those edges move, so its depth changes by that edge's shift.", "The level (+1/0) isn't settled, since if the localised hole comes out too deep, it comes out too near the valence band. The crossing (+1/−1) doesn't depend on that, and lies 0.47 eV above the valence-band top. At the level (0/−1) the hole is localised on a single Se (one with 1 Al and 3 Li neighbours). Its energy is taken from the orbital that it empties, in the distorted cell with that orbital filled, since r²SCAN would spread it out, and moves with the valence-band top from r²SCAN to HSE06.", "At a charge of −1, it has 4 Se at 2.32 to 2.49 Å, where Sn had 4 Se at 2.48 to 2.62 Å. At a charge of +1, it has 4 Se at 2.35 to 2.39 Å, where Sn had 4 Se at 2.48 to 2.62 Å, and lies 0.5 Å off the site, and 2 Se atoms have moved 0.8 to 1.1 Å off their sites, and two Se have formed a bond of 2.45 Å. At a charge of 0 the defect has the localised hole. 66% of its orbital is on one Se. The Se's bond to Al, of 2.33 Å, lengthens by 0.08 Å, and its 3 bonds to Li, of 2.45 to 2.49 Å, lengthen by between 0.08 and 0.25 Å. The Se moves 0.22 Å relative to those neighbours.", "At a charge of 0 the defect can capture an electron from the conduction-band bottom, which frees 1.39 eV. The atoms then move, by 3.5 amu^½ Å in mass-weighted distance, and give 0.47 eV to phonons, so the emission peaks at 0.92 eV. Of that relaxation, 0.13 eV is the correction for the cell's size, mostly for the ions' polarisation beyond it. The motion and its forces are only those within the cell. By the forces that set off that motion, the phonons' mean energy is 37 meV, and so the Huang–Rhys factor is 13. That makes the band 0.31 eV wide at half its height in the cold, and 0.40 eV at 300 K. The two states' parabolas cross 0.45 eV up, which is the classical barrier to capture without light. Any error in HSE06's gap passes into these energies. Stiff modes rule the phonons' mean energy, so the Huang–Rhys factor is a lower bound. In our tests in GaN, this method's emission peaks were 0.15 to 0.9 eV too low.", "By this method a hole also traps itself in the perfect crystal, by 0.15 eV, so no more than the rest of its depth binds it to the defect.", "These numbers aren't settled, and are only for information. Counted from the valence-band top, the runs put the level (+1/0) at 0.12 eV.", "With the Fermi level less than 0.53 eV below the conduction-band bottom its energy is below zero, so it would form until it had pushed the Fermi level back."]}, "run_times": {"this_property": ["Our DFT code, r²SCAN single point, 2 runs (12 atoms): 12 s (36 k-points) and 18 s (5×5×5 k-mesh) on 4 vCPUs (AMD EPYC 9R45).", "Our DFT code, r²SCAN single point with band energies, 3 runs (12 atoms): from 23 s (36 k-points, bands at 5 k-points) to 43 s (36 k-points, bands at 75 k-points) on 4 vCPUs (Intel Xeon), summing to 99 s.", "Our DFT code, HSE06 single point (12 atoms, 36 k-points): 84 s on 16 vCPUs (Intel Xeon).", "Our DFT code, r²SCAN DFPT Γ-point phonons, permittivity and Born charges with their ground state (12 atoms, 48 k-points, further k-points of its own for the field's response): 95 s on 16 vCPUs (AMD EPYC).", "pydefect, finite-size charge corrections, 18 runs: 1 to 2 s each on 4 vCPUs (AMD EPYC), summing to 28 s.", "Its runs, timed or not, include those on the perfect crystal, and any on an element, but not those behind its hull of competing phases."]}}